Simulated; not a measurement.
{"formula": "KNaPtF6", "space_group": "P312", "property": "Bader charges", "method": {"name": "r²SCAN, with Bader's analysis of the density", "program": "our DFT code", "known_error": "In our tests on over 100 crystals, our DFT code's and VASP's mean charges of an element differed by 0.01 e in the median, and by about 0.3 e at most, in perchlorates, where our DFT code's match a calculation with all the electrons."}, "notes": ["A Bader charge is not an oxidation state: in a salt it's usually smaller, and in an alloy it also counts how the atoms share the space.", "Our own script averages the atoms' charges, and gives any maximum of the density on a bond between two like atoms of a non-metal or metalloid to those atoms.", "The values leave out spin–orbit coupling.", "The remaining notes are on the crystal's structure and ground state.", "In our tests on compounds of Rh, Ir, Pd, Pt or Au with oxygen or a halogen, the gap in r²SCAN was typically 30 to 50% narrower than HSE06's, which may itself be too wide.", "With spin–orbit coupling a gap in r²SCAN is usually too narrow, so it needn't be nearer the real one than the gap without."], "structure": {"cell": {"a": 5.666, "c": 5.498}, "sites": [["K", "1a", 0, 0, 0], ["Na", "1d", "1/3", "2/3", 0.5], ["Pt", "1f", "2/3", "1/3", 0.5], ["F", "6l", 0.386, 0.0454, 0.6987]], "relaxed_in": "r²SCAN", "starting_structure": "a calculated one from the Alexandria database"}, "values": {"mean_charges_e": {"K": 0.93, "Na": 0.91, "Pt": 2.02, "F": -0.64}, "mean_basin_volumes_Å3": {"K": 20.5, "Na": 8.3, "Pt": 12.4, "F": 17.0}}, "ground_state": {"method": "r²SCAN", "program": "our DFT code", "energy_above_hull_meV_per_atom": 20, "magnetic_order": "none"}, "notes_on_the_results": {"notes": ["The basins leave out 6% of the cell, where the density is under 0.001 electrons per bohr³."]}, "run_times": {"this_property": ["Our DFT code, r²SCAN single point with Bader charges (9 atoms, 7×7×7 k-mesh): 32 s on 4 vCPUs (Intel Xeon)."]}}